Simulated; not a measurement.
{"formula": "MnNi", "space_group": "P4/mmm", "property": "a calculation that gave no result", "of": "relaxed structure and ground state", "method": {"name": "r²SCAN", "program": "ABINIT 10.8.3", "in_general": "The crystal is relaxed with density functional theory in ABINIT, a plane-wave PAW code, using r²SCAN, a meta-GGA functional, with spin. DFT starts from a learned potential's guess (PET-MAD or PET-OMat) where that lies near the starting structure, and from the starting structure too where the guess goes far. A few collinear magnetic orders are tried wherever a moment survives, and the relaxation keeps the starting symmetry unless such an order lowers it. All this is at 0 K, for perfectly ordered crystals, without zero-point energy, spin–orbit coupling, a Hubbard U or long-range dispersion forces. ABINIT's PAW files are the JTH set, which was made with PBE."}, "notes": ["Its times may leave out other runs that it had begun."], "structure": {"relaxed_in": null, "starting_structure": "a calculated one from the Open Quantum Materials Database", "before_relaxation": {"space_group": "P4/mmm", "cell": {"a": 2.703, "c": 3.289}, "sites": [["Mn", "1a", 0, 0, 0], ["Ni", "1d", 0.5, 0.5, 0.5]]}}, "notes_on_the_results": {"notes": ["The electrons settled in another state when the bands were calculated."]}, "run_times": {"this_calculation": ["The learned potential PET-OMat, first guess at the structure, which DFT may not use (2 atoms): 12 s on 4 vCPUs (AMD EPYC).", "ABINIT, r²SCAN single point, 47 runs: from 36 s (2 atoms, 192 k-points, spin-polarised, light settings) to 69 min (4 atoms, 1,000 k-points, spin-polarised, light settings) on 16 vCPUs, summing to 10 h.", "The learned potential PET-OMat, finite-difference Hessian to precondition DFT's relaxation, 36 runs: from 8 s (4 atoms) to 14 s (2 atoms) on 4 vCPUs, summing to 6.2 min.", "ABINIT, r²SCAN relaxation, 39 runs: from 2.0 min (2 atoms, 2,268 k-points, 2 steps) to 3.5 h (8 atoms, 224 k-points, spin-polarised, 15 steps) on 16 vCPUs, summing to 26 h.", "ABINIT, r²SCAN single point, with its SCF unconverged, 2 runs (4 atoms, 968 k-points, spin-polarised, light settings): 1.7 h each on 16 vCPUs (Intel Xeon).", "ABINIT, check of an input that wasn't run, unfinished, 3 runs: 1 to 2 s each on 16 vCPUs, summing to 5 s.", "ABINIT, r²SCAN single point with band energies (2 atoms, 4,312 k-points, bands at 370 k-points, spin-polarised): 16 min on 16 vCPUs (AMD EPYC).", "ABINIT, r²SCAN single point with band energies, with its SCF unconverged, 4 runs (2 atoms, 4,312 k-points, spin-polarised): 19 to 51 min each on 16 vCPUs, summing to 2.3 h.", "Together these used 670 vCPU-hours."]}}